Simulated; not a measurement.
{"formula": "La5AsS5", "space_group": "C2/m", "property": "Bader charges", "method": {"name": "r²SCAN+rVV10, with Bader's analysis of the density", "program": "our DFT code", "known_error": "In our tests on over 100 crystals, our DFT code's and VASP's mean charges of an element differed by 0.01 e in the median, and by about 0.3 e at most, in perchlorates, where our DFT code's match a calculation with all the electrons."}, "notes": ["Sites are numbered by element in the order of the structure's list, and are given only where an element's atoms differ by 0.05 e or more.", "A Bader charge is not an oxidation state: in a salt it's usually smaller, and in an alloy it also counts how the atoms share the space.", "Our own script averages the atoms' charges, and gives any maximum of the density on a bond between two like atoms of a non-metal or metalloid to those atoms.", "Electrons between the atoms, as in an electride, count as an atom's unless the density has a maximum there."], "structure": {"cell": {"a": 13.266, "b": 5.9, "c": 8.397, "beta": 108.39}, "sites": [["La", "2a", 0, 0, 0], ["La", "4i", 0.3341, 0, 0.6613], ["La", "4i", 0.339, 0, 0.1773], ["As", "2b", 0, 0.5, 0], ["S", "2d", 0, 0.5, 0.5], ["S", "4i", 0.1698, 0, 0.3306], ["S", "4i", 0.1739, 0, 0.8447]], "relaxed_in": "r²SCAN+rVV10", "starting_structure": "a calculated one from the Alexandria database"}, "values": {"mean_charges_e": {"La": 1.74, "As": -1.77, "S": -1.39}, "charges_of_unlike_sites_e": {"La1": 1.68, "La2": 1.74, "La3": 1.77, "S1": -1.33, "S2": -1.41, "S3": -1.39}, "mean_basin_volumes_Å3": {"La": 22.3, "As": 33.2, "S": 33.1}}, "ground_state": {"method": "r²SCAN+rVV10", "program": "our DFT code", "energy_above_hull_meV_per_atom": 70, "magnetic_order": "none"}, "run_times": {"this_property": ["Our DFT code, r²SCAN+rVV10 single point with Bader charges (11 atoms, 288 k-points): 21 s on 16 vCPUs (AMD EPYC)."]}}